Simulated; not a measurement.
{"formula": "Ac2SiCl2", "space_group": "P-3m1", "property": "orbital make-up of the electronic states", "method": {"name": "r²SCAN+rVV10, with Löwdin's projections of the states", "program": "our DFT code", "known_error": "In our tests on 61 crystals, our DFT code and VASP agreed within 0.05 eV on a centre and 1 point on a share nine times in ten, but another choice of orbitals often changes a share by 10 to 60% of itself, and typically moves a centre by 0.1 eV, or by 0.3 for an early metal's d and 0.7 for a metal's p."}, "notes": ["Our DFT code projects the states on free atoms' orbitals, made orthogonal by Löwdin's method, and our own script averages over energy, so counts and shares are approximate.", "A shell's centre is the mean energy of the middle 80% of its filled states, over all its element's atoms, and its marks are the means around their 10% and 90% points. Its count includes its share of the bonds, so a formally empty shell has one too.", "Energies are from the valence-band top, and states are counted down to −12 eV, or −17 for Ac 6d, Si 3p and Cl 3p. A shell may have gaps between its marks, so its centre is a mean and needn't be a level. Weight in a distant band can pull a mark far out, and the centre too.", "The shares of the highest filled and the lowest empty state are means over any states that are degenerate with them. Those within 0.3 eV can differ, since a flatter band nearby can outweigh that state.", "The rest of the states lies in shells that aren't named, such as most elements' outer s, or in no orbital, as between the atoms. Most metals' empty p shells aren't projected on, so their neighbours' counts and shares take in part of that weight.", "The d shell of Ac is wide enough to take in part of the neighbours' states, so its weight in the filled states can be too high.", "The f shell of Ac is empty in the free atom, so its count is mixed in from other states, and its weight in the filled states depends much on the projection.", "r²SCAN puts the empty f levels of Ac too low, so their share of the lowest empty states can be too high.", "The values leave out spin–orbit coupling."], "caution": "The crystal's structure or ground state is in some doubt; see the notes after the results.", "structure": {"cell": {"a": 4.705, "c": 8.183}, "sites": [["Ac", "2d", "1/3", "2/3", 0.2096], ["Si", "1a", 0, 0, 0], ["Cl", "2d", "1/3", "2/3", 0.6167]], "relaxed_in": "r²SCAN+rVV10", "starting_structure": "a calculated one from the Alexandria database"}, "values": {"filled_shells": {"Ac 6d": {"electrons_per_atom": 1.7, "centre_eV": -2.44, "lower_mark_eV": -6.0, "upper_mark_eV": -0.1}, "Ac 5f": {"electrons_per_atom": 0.3, "centre_eV": -2.68, "lower_mark_eV": -5.7, "upper_mark_eV": -0.1}, "Si 3p": {"electrons_per_atom": 3.2, "centre_eV": -0.47, "lower_mark_eV": -2.6, "upper_mark_eV": -0.1}, "Cl 3p": {"electrons_per_atom": 5.3, "centre_eV": -4.95, "lower_mark_eV": -5.8, "upper_mark_eV": -4.3}}, "shares_within_0.3_eV_of_the_valence_band_top_percent": {"Si 3p": 54, "Ac 6d": 34, "Ac 5f": 6, "Cl 3p": 2, "the rest": 4}, "shares_within_0.3_eV_of_the_conduction_band_bottom_percent": {"Ac 6d": 86, "Ac 5f": 4, "Cl 3p": 4, "Si 3p": 2, "the rest": 4}, "shares_of_the_highest_filled_state_percent": {"Si 3p": 51, "Ac 6d": 32, "Ac 5f": 11, "Cl 3p": 5, "the rest": 1}, "shares_of_the_lowest_empty_state_percent": {"Ac 6d": 90, "Cl 3p": 3, "Ac 5f": 2, "the rest": 5}}, "ground_state": {"method": "r²SCAN+rVV10", "program": "our DFT code", "energy_above_hull_meV_per_atom": 0, "magnetic_order": "none"}, "notes_on_the_results": {"notes": ["The remaining notes are on the crystal's structure and ground state.", "The crystal's strongest bonds, judged by their lengths, formed layers before its relaxation, and now form a three-dimensional network.", "At its size, the gap in r²SCAN+rVV10 is typically 20 to 40% too narrow, by our tests, and can be under half the real one."]}, "run_times": {"this_property": ["Our DFT code, r²SCAN+rVV10 single point with density of states (5 atoms, 196 k-points, 1,372-point k-mesh for the density of states): 8 s on 16 vCPUs (AMD EPYC)."]}}